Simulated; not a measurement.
{"step": "PH3* → PH2* + H*", "face": "tetragonal MoSi₂(110)", "about": "Part of a network of reactions for the thermal atomic layer deposition of MoSi2 on itself. The slab was cut from the crystal at rev-vdW-DF2's lattice (a = 3.215, c = 7.867 Å), and is 6.8 Å thick, with its lowest 50% of atoms held and Mo and Si outermost. In rev-vdW-DF2 its surface energy is 8% above that of the lowest face that was tried, (112), at chemical potentials midway between those of the film's equilibria with its two neighbouring solids. In rev-vdW-DF2's tests of this slab with Cl, CO and an adatom, a finer k-mesh than the energies' moved an energy of adsorption by up to 0.005 eV (0.2%), a wider cell (where the site was the same) by 0.007 eV (0.3%), and more held layers by 0.04 eV (2.1%), where the percentages are of those energies' mean size. The film is taken to be this form of the crystal, though it may grow in another, or be amorphous.", "method": "Plane-wave PAW DFT in our DFT code. rev-vdW-DF2 made the structures and vibrations, from starts that learned potentials proposed, and r²SCAN+rVV10, optB88-vdW and RPBE are single points on those structures. optB88-vdW is close kin to rev-vdW-DF2, so their agreement shows little, and RPBE has no dispersion, so it binds large fragments too weakly. A star marks what is adsorbed. Each fragment is alone in its cell on a clean face, where a film that grows is crowded and rough. Energies are electronic, with no zero-point energy unless they say so. The slab is Mo28Si56, with its lowest 42 atoms held, in a cell of 1.25 nm² by 22.5 Å, with a dipole correction. Its k-mesh is 2×2 shifted for structures and 3×3 for energies, which are extrapolated from a Gaussian smearing of 0.2 eV. Each energy had a search for lower electronic states. rev-vdW-DF2's also tested for a magnet, and the other methods have spin only where it found one. Wavenumbers are with the slab held still, so by the reduced mass the stretch of a bond to one of its atoms is too low, by up to about half where that atom is much the lighter. Reactants and products are each at their lowest found, and apart, from runs that aren't among those timed here. Free molecules and solids were relaxed in rev-vdW-DF2 too, in cells and meshes of their own, and each method has one cutoff for them and the slab. Atoms count as bonded within 1.22 times the sum of their covalent radii plus 0.1 Å, and hollows of different stacking aren't told apart.", "search": "The learned potential PET-MAD began 18 scans and 40 guesses with the bonds half made, and refined the lowest, which it also tried at 24 other places. Another learned potential climbed from 32 copies of the lowest tops. DFT tried 3 of the lowest paths, and a lower one may exist. Moves between sites and conformers are taken to be faster than the step. One calculator jumped between all these structures, which is the likely cause of any warning on its trajectory's energy.", "known_errors": ["Against 15 barriers of small molecules on Ru, Rh, Ir and NiAl, derived from measurements (three are those of functionals that match molecular beams, one of them RPBE), the mean absolute error was 0.41 eV (46% of the mean size) in rev-vdW-DF2, 0.50 (55%) in r²SCAN+rVV10, 0.35 (39%) in optB88-vdW and 0.16 (18%) in RPBE. On average rev-vdW-DF2 put the 7 from the gas 0.56 eV (77%) too low, the 5 splittings on the surface 0.29 eV (31%) too low and the 3 recombinations 0.28 eV (22%) too high. In rev-vdW-DF2, 29 differences between them of over 0.2 eV (0.87 on average) were 58% off, and 86% had the right sign. So rev-vdW-DF2 missed our pass mark (0.2 eV and 25%, with differences under 50% off and 85% right in sign). RPBE met it. Trends between faces are barely tested. No measured case had a halogen, a precursor or a large ligand, or was on Mo or a silicide.", "A random 162 steps were searched again on PET-MAD alone, about three times as hard and from another seed. In rev-vdW-DF2 its top was over 0.1 eV lower (about 14% of a typical barrier) in 24, and that much higher in 11. Only 10 of the lower ones were converged saddles that lead to the products, and those were at most 0.5 eV lower.", "As a test of the program alone, VASP made r²SCAN+rVV10 single points on the same structures for 1099 steps of smaller fragments without spin. Its barriers differed from our DFT code's by a mean 0.004 eV (0.6% of their mean size), and by at most 0.03."], "outcome": "The top is a saddle that was converged on DFT's forces, with a negative curvature along its mode. DFT relaxations from its two sides gave the structures before and after it. Those could stop at 0.05 eV/Å, so either may be a shelf and no true minimum.", "top_above_the_reactants_eV": {"rev-vdW-DF2": 0.8, "r²SCAN+rVV10": 0.86, "optB88-vdW": 0.84, "RPBE": 0.83, "range": "0.06 eV, 7% of their mean size (0.06 eV without RPBE)"}, "top_above_the_free_molecule_eV": {"rev-vdW-DF2": -0.76, "r²SCAN+rVV10": -0.77, "optB88-vdW": -0.68, "RPBE": -0.17, "range": "0.60 eV, 101% of their mean size (0.09 eV without RPBE)", "signs": "agree"}, "reaction_energy_eV": {"rev-vdW-DF2": 0.12, "r²SCAN+rVV10": 0.13, "optB88-vdW": 0.15, "RPBE": 0.24, "range": "0.12 eV, 75% of their mean size (0.03 eV without RPBE)", "signs": "agree"}, "rates": {"about": "By transition-state theory, at kT/h over the highest in free energy of the top and the two sides, with no tunnelling, diffusion or count of equivalent paths. Where two fragments meet, a constant is per site, and is to be multiplied by both coverages. The adsorbate's atoms vibrate harmonically on a rigid slab, with imaginary modes and those under 50 cm⁻¹ raised to that, which understates the entropy of what is loosely bound.", "°C": [200, 300, 400], "forward": {"rev-vdW-DF2_zero_point_change_to_the_top_eV": -0.08, "rev-vdW-DF2_prefactor_over_the_top_at_300_°C_per_s": "9.1e+11", "log10_rate_constant_per_s": {"rev-vdW-DF2": [4.3, 5.7, 6.6], "r²SCAN+rVV10": [3.6, 5.1, 6.1], "optB88-vdW": [3.8, 5.3, 6.3], "RPBE": [3.9, 5.3, 6.3], "range": [0.7, 0.6, 0.5], "range_without_RPBE": [0.7, 0.6, 0.5]}}, "backward": {"rev-vdW-DF2_zero_point_change_to_the_top_eV": 0.02, "rev-vdW-DF2_prefactor_over_the_top_at_300_°C_per_s": "6.0e+12", "log10_rate_constant_per_s": {"rev-vdW-DF2": [5.4, 6.7, 7.6], "r²SCAN+rVV10": [4.8, 6.2, 7.2], "optB88-vdW": [5.2, 6.6, 7.5], "RPBE": [6.3, 7.4, 8.2], "range": [1.5, 1.2, 1.0], "range_without_RPBE": [0.6, 0.5, 0.4]}}, "from_the_gas": {"about": "Of an ideal gas that is trapped at every collision, and then either leaves or takes this step, on 15 sites a nm².", "collisions_per_site_and_s_at_10_Pa": [14000.0, 13000.0, 12000.0], "log10_chance_per_collision": {"rev-vdW-DF2": [0.0, 0.0, 0.0], "r²SCAN+rVV10": [0.0, 0.0, 0.0], "optB88-vdW": [0.0, 0.0, 0.0], "RPBE": [-1.9, -2.1, -2.2], "range": [1.9, 2.1, 2.2], "range_without_RPBE": [0.0, 0.0, 0.0]}}}, "in_rev-vdW-DF2": {"apart": {"PH3*": "P to 1 Mo", "H*": "H to 1 Mo", "PH2*": "P to 1 Mo and 1 Si"}, "along_the_path": {"before": {"eV_against_the_top_on_the_structures_mesh": -0.04, "parting_P1–H3_Å": 1.57, "bonded": "P to 1 Mo; H to 1 Mo"}, "top": {"eV_against_the_top_on_the_structures_mesh": 0.0, "parting_P1–H3_Å": 1.63, "bonded": "P to 1 Mo and 1 Si; H to 1 Mo"}, "after": {"eV_against_the_top_on_the_structures_mesh": -0.34, "parting_P1–H3_Å": 2.61, "bonded": "P to 1 Mo and 1 Si; H to 1 Mo"}}, "at_the_top": {"bonds_to_the_slab_Å": {"P1–Mo(s)": [2.59], "P1–Si(s)": [2.79], "H3–Mo(s)": [1.87]}, "own_bonds_Å": {"P1–H2": 1.44, "P1–H3": 1.63, "P1–H4": 1.43}, "bader_charge_e": -0.21, "bader_charges_e": {"P1": 0.92, "H2": -0.43, "H3": -0.26, "H4": -0.44}, "work_function_eV": {"clean": 4.45, "with_it": 4.3}, "d_band_centre_of_the_bonded_atoms_when_clean_eV": -0.11, "largest_move_of_a_slab_atom_Å": 0.08, "wavenumbers_cm-1": "66i 95 192 210 417 511 814 1019 1079 1442 2243 2273", "structure_Å": "P1 0.00 0.00 2.32; H2 -0.65 -0.85 3.27; H3 -1.50 0.30 1.75; H4 -0.09 1.21 3.07; Si(s) 1.61 -0.37 0.07; Mo(s) -1.04 0.14 -0.05"}}, "notes": ["No barrier was sought between the gas and its adsorbed state."], "run_times": ["a search for a fragment's poses with the learned potential PET-MAD (88 atoms): 205 s on 16 vCPUs (AMD EPYC).", "a search for a step's saddles with the learned potential PET-MAD (88 atoms): 1,244 s on 16 vCPUs (AMD EPYC).", "rev-vdW-DF2 search for a saddle and its ends in our DFT code, with the learned potential PET-MAD choosing the steps, 2 runs (88 atoms): 489 to 598 s each on 16 vCPUs (AMD EPYC).", "rev-vdW-DF2 relaxation of a slab in our DFT code (84 atoms): 23 s on 16 vCPUs (AMD EPYC).", "rev-vdW-DF2 single point on a slab in our DFT code, with a search for lower electronic states, 3 runs (84 to 88 atoms): 35 to 324 s each on 16 vCPUs (AMD EPYC, Intel Xeon).", "r²SCAN+rVV10 single point on a slab in our DFT code, with a search for lower electronic states, 2 runs (84 to 88 atoms): 147 to 251 s each on 16 vCPUs (AMD EPYC, Intel Xeon).", "optB88-vdW single point on a slab in our DFT code, with a search for lower electronic states, 2 runs (84 to 88 atoms): 49 to 63 s each on 16 vCPUs (AMD EPYC, Intel Xeon).", "RPBE single point on a slab in our DFT code, with a search for lower electronic states, 2 runs (84 to 88 atoms): 58 to 101 s each on 16 vCPUs (Intel Xeon).", "searches for saddles and their ends with a learned potential, and not DFT (88 atoms): 22 s on one shared H100.", "rev-vdW-DF2 force constants of an adsorbate by finite differences in our DFT code (88 atoms): 333 s on 16 vCPUs (Intel Xeon)."]}